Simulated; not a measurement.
{"formula": "Zr2Co3Zn", "space_group": "R-3m", "property": "electric field gradients and quadrupole couplings", "method": {"name": "r²SCAN", "program": "dft", "known_error": "In our tests on 74 crystals, none a known magnet or with a U, 83 quadrupole couplings lay typically 10% from the measured ones, but small ones can be far off, and in four salts with nearly degenerate d orbitals Fe's Mössbauer splittings were mostly 1.6 to 3 times too large."}, "notes": ["The gradients are for atoms at rest. Vzz is the tensor's principal value of largest size. A coupling is the size of eQVzz/h, for the isotope's tabulated quadrupole moment Q (Stone, IAEA, INDC(NDS)-0833, 2021).", "The gradients are those of the magnetic state, whose order, uneven filling of the orbitals or slight distortion can give a site a gradient or an asymmetry that the structure's symmetry forbids. Where it makes a site's atoms differ, the largest is given. An NQR line leaves out the hyperfine field of that order, which would split it.", "The remaining notes are on the crystal's structure and ground state.", "r²SCAN puts the magnetic metals Cr, Fe and Co too low in energy beside many of their compounds, so one that has been made can seem unstable, most of all where that element is among its competing phases.", "r²SCAN can give a metal moments that are too large, or that the real one lacks, and can choose the wrong order."], "caution": "Some of these results are doubtful; see the notes after them.", "values": {"sites": {"Zr": {"Vzz_1e21_V_per_m2": -0.93, "asymmetry": 0.0, "isotope": "91Zr", "quadrupole_coupling_size_MHz": 3.94, "highest_NQR_line_MHz": 1.18}, "Co": {"Vzz_1e21_V_per_m2": 2.33, "asymmetry": 0.17, "Vzz_axis": "at 78° to its shortest bond (to Co)", "isotope": "59Co", "quadrupole_coupling_size_MHz": 23.6, "highest_NQR_line_MHz": 5.05}, "Zn": {"Vzz_1e21_V_per_m2": -2.48, "asymmetry": 0.0, "isotope": "67Zn", "quadrupole_coupling_size_MHz": 7.33, "highest_NQR_line_MHz": 2.2}}}, "structure": {"cell": {"a": 4.916, "c": 12.667}, "sites": [["Zr", "6c", 0, 0, 0.3832], ["Co", "9d", 0.5, 0, 0.5], ["Zn", "3a", 0, 0, 0]], "relaxed_in": "r²SCAN", "starting_structure": "a calculated one from the Alexandria database"}, "ground_state": {"method": "r²SCAN", "program": "dft", "energy_above_hull_meV_per_atom": 62, "magnetic_order": "ferromagnetic"}, "notes_on_the_results": {"notes": ["By Löwdin's projections, Co's d orbitals hold 7.75 electrons, and dxy + dx²−y² − (dxz + dyz)/2 − dz² is −0.01, with z along the axis of Vzz. These counts move charge from anions to cations, so they compare only between sites with like neighbours, and to about 0.03 electron. A positive imbalance makes Vzz more positive, but uneven p orbitals, which aren't counted, often outweigh it.", "At Zr and Zn, a coarser mesh of k-points may change the gradient by up to a quarter, or by 0.04 × 10²¹ V/m² where it is small."]}, "run_times": {"this_property": ["r²SCAN single point with electric field gradients, 2 runs (6 atoms, spin-polarised): 27 s (13×13×13 k-mesh) and 63 s (17×17×17 k-mesh) on 16 vCPUs (AMD EPYC).", "r²SCAN single point (6 atoms, 1,024 k-points, spin-polarised): 1.9 min on 4 vCPUs (Intel Xeon).", "Together these used 32 vCPU-minutes."]}}